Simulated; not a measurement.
{"formula": "CaLaAuTe3", "space_group": "Cmcm", "property": "lattice thermal conductivity", "of": {"temperature_K": 300}, "method": {"name": "the phonons' Boltzmann equation with three-phonon, four-phonon and isotope scattering, and wave-like tunnelling between branches, on forces from r²SCAN+rVV10", "program": "The DFT code, phono3py 4.13 and FourPhonon 1.3, with our own scripts for the force constants", "known_error": "In our tests near 300 K, some in PBEsol, crystals that were too anharmonic for this method or had imaginary modes came out at 0.3 to 4 times the measured value."}, "notes": ["The crystal is taken as perfectly ordered, and any mixing of its elements on one kind of site, as in a solid solution, would usually lower the conductivity, and greatly if their masses differ widely.", "An element's sites are numbered in the order in which the structure lists them.", "Wavevectors q are in the reciprocal axes of the conventional cell. After ≡ comes the shortest equivalent one.", "The values leave out spin–orbit coupling.", "The remaining notes are on the crystal's structure and ground state.", "Without spin–orbit coupling, a narrow gap in r²SCAN+rVV10 of a compound of Sb, Te, Hg or Tl can be too wide as well as too narrow.", "With spin–orbit coupling a gap in r²SCAN+rVV10 is usually too narrow, so it needn't be nearer the real one than the gap without."], "caution": "Some of these results are doubtful; see the notes after them.", "values": {"conductivity_W_per_m_K": null}, "structure": {"cell": {"a": 4.347, "b": 14.545, "c": 11.681}, "sites": [["Ca", "4c", 0, 0.234, 0.25], ["La", "4a", 0, 0, 0], ["Au", "4c", 0, 0.5282, 0.25], ["Te", "4c", 0, 0.9031, 0.25], ["Te", "8f", 0, 0.348, 0.571]], "relaxed_in": "r²SCAN+rVV10", "starting_structure": "a calculated one from the Alexandria database"}, "ground_state": {"method": "r²SCAN+rVV10", "program": "dft", "energy_above_hull_meV_per_atom": 86, "magnetic_order": "none"}, "notes_on_the_results": {"notes": ["The conductivity isn't settled, since at 300 K the calculated widths of its phonons are on average 11.9% of their frequencies, and we trust this perturbation theory only up to 8%. The fitted force constants give no imaginary phonon.", "The solution itself came to 0.48 W/(m K), as a mean over directions. That and the figures below may be far off, and count as no values. In our tests, crystals that were too anharmonic mostly came out at 0.4 to 0.9 times their measured conductivities, but CuI at 4 times. The force constants were fitted to the forces in 118 randomly displaced supercells, with Born charges found by perturbation theory with r²SCAN.", "By direction, the solution came to 0.68 W/(m K) along a, 0.28 along b and 0.46 along c.", "The heat capacity is 1.32 MJ/(m³ K). In displacements as large as classical thermal motion's, the cubic forces are 24% of the harmonic ones. The strongest bonds set that figure, which says little of a loosely held atom. Over all the modes, most of which carry little heat, the phonons' widths are on average 11.9% of their frequencies. Four-phonon collisions make 22% of the scattering of those that carry the heat.", "Half of the heat is carried by phonons below 45 cm⁻¹, and nine tenths below 115, in a spectrum that reaches 184. Half is carried by free paths of over 2.3 nm, in modes that hold 4.1% of the heat capacity. Half is carried by phonons that are faster than 1.3 km/s, and half by those that live longer than 1.9 ps. These medians follow whichever modes still carry the heat, so more scattering can raise them. Those figures are of the mean over directions. In the worst one, half of the heat is carried by modes that hold 0.11% of the heat capacity, and the carriers' velocities have a median component that way of 0.96 km/s, and their lifetimes a median of 6.2 ps. In the best, those are 3.4%, 1.1 km/s and 1.7 ps.", "By frequency, in steps of 20 cm⁻¹ from zero, the shares of the heat are 27, 17, 24, 10, 9, 4 and 4%, with 4% above 140. By branch, counted from the lowest at each wavevector, the first 6 carry 17, 8, 10, 3, 4 and 2%, and the other 30 together 57%.", "These are the 8 modes with the largest shares of the heat on this mesh of 750 wavevectors, each with its number of equivalent wavevectors, its frequency, speed and lifetime, and their joint share: branch 3 at q = (0, 1/5, 0), ×2, 14 cm⁻¹, 3.0 km/s, 18 ps, 2.6%; branch 1 at q = (0, 1/5, 1/5), ×4, 11 cm⁻¹, 1.4 km/s, 38 ps, 2.5%; branch 1 at q = (0, 0, 1/5), ×2, 6 cm⁻¹, 1.2 km/s, 53 ps, 1.8%; branch 1 at q = (1/15, 1/5, 0), ×4, 10 cm⁻¹, 1.6 km/s, 22 ps, 1.7%; branch 1 at q = (1/15, 0, 0), ×2, 8 cm⁻¹, 1.7 km/s, 28 ps, 1.5%; branch 2 at q = (1/15, 0, 0), ×2, 9 cm⁻¹, 1.6 km/s, 22 ps, 1.2%; branch 1 at q = (1/15, 0, 1/5), ×4, 10 cm⁻¹, 1.5 km/s, 14 ps, 1.1%; branch 3 at q = (0, 0, 1/5), ×2, 16 cm⁻¹, 2.4 km/s, 8.1 ps, 1.0%. The modes nearest Γ also stand for the longer waves that the mesh misses, so their shares, and those of the lowest frequencies, depend on the mesh. The four-phonon rates are sampled at random, so the lifetime and share of a mode that is scattered mostly that way can be far off.", "It would be 28% higher without four-phonon scattering, the same with one isotope of each element, and 2% lower by relaxation times, which treat every collision as resisting the flow. Tunnelling between modes gives 38% of it, or 0.18 W/(m K), which is left out of the shares of the heat above. Our own correction for the longest sound waves, which phono3py's mesh samples poorly, gives 5% of the conductivity. In grains of 100 nm, whose walls scatter every phonon, it is 0.45 W/(m K), or 94% as much. That includes 0.18 W/(m K) of tunnelling, which was calculated again with the walls' scattering added to the modes' widths. Of the heat in those grains, tunnelling aside, half is carried below 48 cm⁻¹ and nine tenths below 118, and the lowest three branches carry 29%. With tunnelling, the conductivity within such a grain is 0.66 W/(m K) along a, 0.26 along b and 0.44 along c. Tunnelling isn't calculated again for the mean values without four-phonon scattering and with one isotope of each element, but is held at 0.18 W/(m K).", "By the fitted force constants, the lowest optical mode at Γ is 23 cm⁻¹, moving the atoms mostly along a, with 64% of its kinetic energy on Au, 24% on Te (23% on Te2) and 11% on La; and the lowest mode of the waves that double the cell, at the zone-boundary point q = (1, 0, 0) ≡ (0, 1, 0), is 3 cm⁻¹, moving the atoms mostly along a, with 61% of its kinetic energy on Au and 26% on Te (22% on Te2). Under 40 cm⁻¹ the fit can be off by tens of cm⁻¹, and can hide a weak instability. A mode can be low because its atoms are heavy, so these shares needn't show which atom is held most loosely.", "At 300 K its phonons are strongly damped. Heat then also shifts their frequencies, which is left out, and can change the value by a third or more.", "In its harmonic spectrum, by frozen waves, a mode at Γ or on the zone's boundary is too soft, beside the calculation's noise, to be sure of its frequency or that it's real."]}, "run_times": {"this_property": ["Drawing of randomly displaced supercells: 1 s on 4 vCPUs (AMD EPYC).", "r²SCAN+rVV10 single point, 122 runs: from 13 s (36 atoms, 2×2×2 k-mesh) to 57 s (60 atoms, 12 k-points) on 16 vCPUs (AMD EPYC), summing to 53 min.", "r²SCAN DFPT permittivity and Born charges with their ground state (12 atoms, 80 k-points, 484-point k-mesh for the density and further k-points of its own for the field's response): 2.7 min on 16 vCPUs (AMD EPYC).", "phono3py and FourPhonon, phonon Boltzmann transport with three-phonon scattering and randomly sampled four-phonon processes, after a fit of force constants to given forces (12 atoms, 750 three-phonon q-points): 3.3 min on 16 vCPUs (AMD EPYC).", "Together these used 16 vCPU-hours."]}}